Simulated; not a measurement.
{"formula": "Pd4Te3Se2", "space_group": "C2/m", "property": "relaxed structure and formation energy", "method": {"name": "r²SCAN", "program": "dft", "known_error": "On compounds other than oxides and halides in our tests, it missed measured formation enthalpies by 0.06 eV per atom and volumes by 1.6% on average. Its competing phases and elements may have used any of our builds. Put on one zero, their energies agreed within 0.13 meV per atom in nine of ten, but about one magnetic run in fifty ended in another state."}, "notes": ["A learned potential took the relaxation's first steps, and DFT finished it. No distortion of lower symmetry was looked for, except any that an order of spins or orbitals brings, so the crystal may be unstable against one.", "The values with spin–orbit coupling rest on a further run, with no atom moved. All the others leave it out.", "The hull is built from a list of measured and predicted phases of these elements, in the same method. Most of those were relaxed by a learned potential and then loosely by DFT, which in a few left the potential's cell as it was.", "In our tests the cohesive energies of 22 transition metals missed by 0.4 eV per atom on average, and a compound carries its elements' errors in proportion.", "The states at the Fermi level are averaged over about 0.1 eV.", "A label such as Pd1 counts that element's sites, in the structure's order.", "Our list of phases has no other structure of this formula, so none was compared."], "values": {"formation_energy_eV_per_atom": -0.293, "energy_above_hull_meV_per_atom": 75, "cohesive_energy_eV_per_atom": 3.43, "band_gap_eV": 0.0, "states_at_fermi_level_per_eV_per_atom": 0.42, "unenhanced_sommerfeld_coefficient_mJ_per_K2_per_mol_of_atoms": 0.99, "density_g_per_cm3": 8.28, "volume_Å3_per_atom": 21.54, "magnetic_order": "none", "formation_energy_with_spin_orbit_eV_per_atom": -0.287, "band_gap_with_spin_orbit_eV": 0.0, "states_at_fermi_level_with_spin_orbit_per_eV_per_atom": 0.43, "dimensions_of_bonding": 3, "is_polar": false, "nearest_neighbours_Å": {"Pd–Se": 2.54, "Pd–Te": 2.64}, "neighbours": {"Pd1": "2 Se at 2.63 Å, 3 Te (2 at 2.64 and 1 at 2.83 Å) and 1 Pd at 3.03 Å", "Pd2": "3 Se (1 at 2.54 and 2 at 2.72 Å) and 3 Te (1 at 2.64 and 2 at 2.74 Å) [PdSe₃Te₃ octahedron, angles 85 to 101°]", "Te1": "6 Pd (4 at 2.74 and 2 at 2.83 Å)", "Te2": "3 Pd at 2.64 Å", "Se": "5 Pd (1 at 2.54, 2 at 2.63 and 2 at 2.72 Å)"}, "lowest_mixture_of_other_formulas": [{"formula": "PdSe", "space_group": "P4_2/m", "share_of_atoms": 0.444, "formation_energy_eV_per_atom": -0.389, "structure_is_from": "the Materials Project"}, {"formula": "PdTe2", "space_group": "P-3m1", "share_of_atoms": 0.417, "formation_energy_eV_per_atom": -0.334, "structure_is_from": "the Materials Project"}, {"formula": "Pd3Te2", "space_group": "R32", "share_of_atoms": 0.139, "formation_energy_eV_per_atom": -0.398, "structure_is_from": "OQMD"}], "energy_above_that_mixture_meV_per_atom": 75}, "structure": {"cell": {"a": 12.531, "b": 3.863, "c": 8.617, "beta": 111.68}, "sites": [["Pd", "4i", 0.0238, 0, 0.6858], ["Pd", "4i", 0.3339, 0, 0.8862], ["Te", "2a", 0, 0, 0], ["Te", "4i", 0.3698, 0, 0.6025], ["Se", "4i", 0.3291, 0, 0.1781]], "relaxed_in": "r²SCAN", "before_relaxation": {"source": "a calculated one from the Alexandria database", "space_group": "C2/m", "cell": {"a": 12.491, "b": 3.898, "c": 8.668, "beta": 111.8}, "sites": [["Pd", "4i", 0.0235, 0, 0.6842], ["Pd", "4i", 0.333, 0, 0.8826], ["Te", "2a", 0, 0, 0], ["Te", "4i", 0.3673, 0, 0.5974], ["Se", "4i", 0.3295, 0, 0.1751]]}}, "notes_on_the_results": {"notes": ["Through its 3 Te and 2 Se, Pd1 shares edges with 7 Pd, and corners with 3 Pd (Pd–Se/Te–Pd 165 to 180°). Through its 3 Te and 3 Se, Pd2 shares edges with 10 Pd, and corners with 4 Pd (Pd–Se/Te–Pd 165 to 180°).", "The formation energy is relative to fcc Pd (ferromagnetic in r²SCAN, unlike the real metal; the moments lower that metal by about 10 meV per Pd atom), trigonal Te and trigonal Se.", "No lower state came from starting with parallel spins."]}, "run_times": {"relaxation_and_ground_state": ["The learned potential PET-MAD, first guess at the structure, which DFT may not use (9 atoms): 11 s on 4 vCPUs (AMD EPYC).", "r²SCAN single point, 2 runs (9 atoms): 17 s (180 k-points, light settings) and 20 s (60 k-points, spin-polarised) on 4 vCPUs (Intel Xeon).", "r²SCAN single point, 3 runs (9 atoms): from 9 s (180 k-points, spin-polarised, light settings) to 11 s (480 k-points) on 16 vCPUs (AMD EPYC), summing to 31 s.", "r²SCAN relaxation (9 atoms, 225 k-points, 6 steps): 13 s on 16 vCPUs (AMD EPYC).", "r²SCAN single point with band energies (9 atoms, 240 k-points, bands at 314 k-points): 19 s on 16 vCPUs (AMD EPYC).", "r²SCAN single point with density of states (9 atoms, 108 k-points, 864-point k-mesh for the density of states): 10 s on 16 vCPUs (AMD EPYC).", "r²SCAN+SOC single point with density of states (9 atoms, 108 k-points, 864-point k-mesh for the density of states): 44 s on 16 vCPUs (AMD EPYC).", "Together these used 34 vCPU-minutes."]}}